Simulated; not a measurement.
{"material": "amorphous C₅₇H₄₃ at 1.752 g/cm³", "nominal_atomic_percent": {"C": 57.0, "H": 43.0}, "how_its_cells_were_made": "Learned potentials (NEPs) cooled 6 melts of about 144 atoms (starting temperature 4000 K) at 8.8 K/ps, at the stated density. Of several coolings of each, the amorphous one of lowest energy was annealed by the learned potential PET-MAD. The amorphous ones were 6 from NEP89. VASP, in r²SCAN+rVV10 without spin, then relaxed each glass's atoms at 0 K. Springs hindered gas molecules from forming while it was hot. The density is an input. So fast a quench leaves far more dangling bonds than a real film has, and the composition may really crystallise or unmix.", "cell": "Number 1 of 6. One cell's values scatter about the glass's.", "atoms_in_the_cell": {"C": 82, "H": 62}, "structure": {"method": "A learned potential's quench, last relaxed in r²SCAN+rVV10 by our DFT code.", "cubic_cell_side_angstrom": 9.976, "positions_angstrom": {"C": [[5.31, 5.02, 9.46], [2.37, 5.72, 4.13], [8.4, 3.92, 2.68], [5.65, 1.15, 4.25], [4.73, 6.44, 9.41], [1.67, 6.96, 4.4], [9.56, 8.28, 5.18], [0.85, 9.32, 1.21], [8.95, 2.84, 9.12], [1.84, 4.04, 1.09], [2.38, 0.15, 4.56], [9.91, 2.05, 8.23], [5.62, 2.85, 8.66], [6.48, 0.43, 9.83], [6.42, 9.13, 2.85], [9.31, 7.77, 9.96], [6.0, 0.89, 5.61], [9.72, 4.62, 2.38], [5.23, 3.94, 0.7], [1.57, 9.55, 9.95], [6.51, 9.67, 6.18], [5.48, 3.34, 6.05], [0.37, 3.69, 1.24], [3.6, 0.34, 8.87], [1.81, 9.3, 7.46], [2.4, 4.39, 4.61], [2.14, 5.28, 0.34], [2.62, 0.61, 9.96], [5.14, 2.46, 3.91], [5.81, 2.01, 6.47], [5.46, 1.4, 1.99], [1.91, 9.39, 3.48], [6.47, 0.62, 8.43], [8.75, 8.45, 2.27], [2.75, 1.75, 7.11], [4.27, 3.77, 1.88], [7.44, 8.99, 1.76], [7.3, 9.34, 0.42], [2.19, 7.93, 3.52], [8.84, 2.97, 6.06], [2.84, 3.34, 1.64], [7.67, 8.53, 8.13], [8.75, 7.02, 2.97], [8.53, 2.44, 2.3], [1.21, 0.08, 2.44], [6.74, 5.37, 9.58], [5.99, 1.81, 7.83], [9.32, 1.76, 6.86], [9.5, 3.97, 9.96], [9.74, 8.55, 1.18], [1.97, 1.47, 4.78], [1.28, 8.9, 8.8], [8.07, 8.54, 9.44], [4.93, 2.57, 2.55], [0.8, 1.41, 2.66], [0.38, 7.71, 8.84], [5.25, 4.91, 4.05], [9.04, 6.36, 0.66], [5.21, 3.58, 4.7], [1.91, 4.57, 7.02], [5.84, 0.5, 3.03], [9.0, 5.2, 9.72], [3.29, 5.99, 3.04], [5.27, 4.15, 8.26], [4.45, 5.1, 2.73], [3.97, 6.91, 8.21], [5.31, 4.42, 6.93], [7.82, 5.27, 8.83], [2.34, 2.3, 5.94], [9.65, 6.12, 2.05], [5.53, 2.65, 0.03], [3.19, 7.32, 2.71], [2.2, 3.76, 5.82], [0.42, 7.03, 5.15], [6.85, 9.55, 7.55], [9.01, 7.06, 4.49], [5.09, 7.34, 0.35], [7.97, 6.33, 5.3], [2.99, 0.32, 7.49], [1.08, 2.0, 3.87], [9.94, 2.21, 1.69], [5.8, 1.42, 0.62]], "H": [[6.97, 6.77, 5.2], [0.9, 4.41, 7.41], [0.4, 6.44, 6.06], [8.4, 2.62, 5.12], [8.39, 2.15, 9.75], [5.61, 8.41, 2.69], [1.66, 6.17, 0.73], [6.71, 8.82, 5.56], [3.01, 2.45, 7.9], [7.9, 5.28, 5.03], [8.12, 4.03, 3.72], [9.92, 9.11, 4.59], [8.07, 3.53, 6.57], [3.77, 7.86, 1.99], [1.8, 5.16, 9.29], [6.3, 5.07, 3.81], [4.33, 1.11, 8.88], [5.1, 5.71, 2.11], [9.86, 1.61, 0.79], [7.73, 6.63, 2.88], [4.77, 8.36, 0.28], [0.99, 6.82, 8.96], [2.02, 5.63, 6.79], [3.55, 6.1, 7.64], [9.01, 9.18, 3.05], [9.65, 3.66, 5.82], [0.18, 1.1, 8.7], [4.1, 9.37, 9.05], [8.0, 6.52, 0.92], [3.17, 7.56, 8.54], [8.23, 6.35, 6.36], [2.75, 3.71, 3.84], [5.73, 7.11, 1.19], [9.87, 7.57, 7.88], [9.11, 8.59, 6.11], [0.68, 6.52, 2.13], [3.04, 9.62, 5.24], [0.87, 2.59, 8.13], [6.9, 8.82, 3.77], [7.77, 2.17, 1.58], [8.19, 3.26, 8.48], [6.91, 5.61, 0.64], [0.97, 9.71, 6.89], [2.2, 1.62, 9.87], [2.6, 4.31, 7.83], [3.13, 0.6, 0.96], [2.61, 2.4, 2.1], [6.15, 4.13, 1.26], [7.81, 5.01, 7.78], [3.77, 9.9, 6.84], [4.62, 7.49, 7.55], [8.06, 7.78, 7.48], [5.14, 5.4, 6.54], [0.63, 2.96, 4.08], [7.61, 4.39, 2.09], [0.4, 4.54, 3.25], [2.09, 8.4, 6.89], [3.19, 5.48, 0.35], [8.47, 1.09, 6.98], [4.97, 5.71, 4.72], [0.06, 1.22, 6.25], [8.39, 1.79, 3.17]]}}, "density": {"method": "It's an input.", "g_per_cm3": 1.75}, "pressure": {"method": "The static pressure at that density, in r²SCAN+rVV10 by our DFT code.", "known_error": "It was within 1.5 GPa of VASP's in 19 films. It depends on the quench, and isn't a prediction of a deposited film's stress.", "gpa": 5.4}, "thermal_conductivity": {"method": "Calculated by the harmonic theory of Allen and Feldman, in r²SCAN+rVV10 without spin, by our plane-wave PAW DFT code. That relaxed the cell's atoms again at its volume, to 0.003 eV/Å, and found its force constants by perturbation theory, at 500 eV and the k-point (¼, ¼, ¼). They were interpolated to 4×4×4 wavevectors. The long-ranged forces of the Born charges are left out in this cell, where the filled and empty levels at that k-point, which may be a defect's, lie within 0.5 eV, and the levels there are smeared by 0.05 eV. A mode's diffusivity sums its couplings to the others by the heat flux, and we gave that sum's delta function a Gaussian's standard deviation of 2.5 meV, which is four spacings of the lower half of the modes. The modes have Bose–Einstein statistics, and the structure is frozen at every temperature. Anharmonicity, the long free paths of sound waves, any electrons' heat and a film's interfaces are left out.", "known_error": "It failed its check, and can read far too low. For 17 films of silicon nitride, silicon and carbon at room temperature, it gave a median 0.7 of the measured value, and 0.4 to 1.0 for eight in ten. It told them apart no better than one constant does. Hydrogenated silicon came out at a third of the measured value, and a bulk diamond-like carbon at under a tenth. Three carbon films read 0.8 to 1.5 at room temperature, and 0.4 to 0.9 at 100 K.", "at_300_k_w_per_m_k": 1.03, "along_x_y_and_z_at_300_k_w_per_m_k": [0.654, 1.02, 1.42], "by_temperature_w_per_m_k": {"100 K": 0.4, "150 K": 0.604, "200 K": 0.774, "250 K": 0.914, "300 K": 1.03, "400 K": 1.21, "500 K": 1.33, "600 K": 1.42}}, "run_times": ["r²SCAN+rVV10 relaxation, perturbation theory and Allen–Feldman sums in our DFT code (144 atoms): 590 s on 16 vCPUs (AMD EPYC)."]}